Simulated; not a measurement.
{"series": "ZrO2 with n Ca on cation sites and n anion vacancies, in a cell of 32 formula units, as a (111) film at -2% strain", "what_changes": "the number n", "about": "These values are gathered from the members' own records, and the series may have further members that aren't given here. A pair of members is compared in the methods that have both. The methods disagree on it if two put it in opposite orders, each by more than any stated margin, and it's otherwise too close to tell if one is within that margin. Signs are counted likewise. A percentage is null where the mean size is within the margin. Agreement between methods doesn't show that they're right.", "quantities": [{"quantity": "the tetragonal (P4₂/nmc) phase's energy over that of the polar phase in the film's named orientation, in meV per formula unit", "methods_and_checks": ["DFT, from structures that the learned potential PET-MAD proposed. Each semilocal functional has its own relaxations, and any other method is a single point on those of r²SCAN+rVV10. A film is a bulk cell, strained from its own composition's stress-free polar phase. This phase takes its lowest orientation on that plane in r²SCAN+rVV10, while the polar one that it's set against isn't turned. The other methods mostly keep that orientation, which needn't be their lowest. The nearest checks against measurements follow, for r²SCAN+rVV10. The tetragonal phase's energy over the monoclinic's at 0 K, against the heats of that change in hot HfO2 and ZrO2: 28% too high on 2 values (mark 30%); the change is 98% off. This missed our marks. Whether the dopants with which one lab found a high remanent polarisation (Y, La, Sr, Ba, Nd, Sm and Er) favour polar over monoclinic HfO2, at 6.25%, more than those with a low one (Al, Ga, In, Mg, Co and Ni): 42 of 42 pairs go the right way. This met our marks. The order within either group wasn't tested. Which way HfO2's phases move with more Y, Sr, Ba, Mg or Ce, against experiment: 5 of 6 go the right way. This met our marks. The wrong one is Mg's."], "members": [{"member": "n = 0 (Zr32O64)", "r²SCAN+rVV10": 8.3, "r²SCAN": 10.9, "PBEsol": 7.7, "LDA": -9.1, "HSE06": 11.9}, {"member": "n = 1 (Zr31CaO63)", "r²SCAN+rVV10": -8.6, "r²SCAN": -4.1, "PBEsol": -7.9, "LDA": -26.5, "HSE06": -2.9}, {"member": "n = 2 (Zr30Ca2O62)", "note": "No value, as the polar phase relaxed to a structure nearer to the cubic phase."}], "agreement": {"margin": 2.0, "all methods": {"on_each_member's_sign": {"agree": 1, "disagree": 1}, "on_each_pair's_order": {"agree": 1, "disagree": 0}}, "r²SCAN against r²SCAN+rVV10": {"on_each_member's_sign": {"agree": 2, "disagree": 0}, "on_each_pair's_order": {"agree": 1, "disagree": 0}, "mean_difference": 3.55, "mean_absolute_difference_as_percent_of_the_mean_size": 42.0, "mean_absolute_difference_in_changes_between_members_as_percent_of_their_mean_size": 11.2}, "PBEsol against r²SCAN+rVV10": {"on_each_member's_sign": {"agree": 2, "disagree": 0}, "on_each_pair's_order": {"agree": 1, "disagree": 0}, "mean_difference": 0.05, "mean_absolute_difference_as_percent_of_the_mean_size": 7.7, "mean_absolute_difference_in_changes_between_members_as_percent_of_their_mean_size": 7.7}, "LDA against r²SCAN+rVV10": {"on_each_member's_sign": {"agree": 1, "disagree": 1}, "on_each_pair's_order": {"agree": 1, "disagree": 0}, "mean_difference": -17.6, "mean_absolute_difference_as_percent_of_the_mean_size": 208.9, "mean_absolute_difference_in_changes_between_members_as_percent_of_their_mean_size": 3.0}, "HSE06 against r²SCAN+rVV10": {"on_each_member's_sign": {"agree": 2, "disagree": 0}, "on_each_pair's_order": {"agree": 1, "disagree": 0}, "mean_difference": 4.65, "mean_absolute_difference_as_percent_of_the_mean_size": 55.0, "mean_absolute_difference_in_changes_between_members_as_percent_of_their_mean_size": 12.4}}}, {"quantity": "the best-oriented polar phase's energy over that of the polar phase in the film's named orientation, in meV per formula unit", "methods_and_checks": ["DFT, from structures that the learned potential PET-MAD proposed. Each semilocal functional has its own relaxations, and any other method is a single point on those of r²SCAN+rVV10. A film is a bulk cell, strained from its own composition's stress-free polar phase. This phase takes its lowest orientation on that plane in r²SCAN+rVV10, while the polar one that it's set against isn't turned. The other methods mostly keep that orientation, which needn't be their lowest. The nearest checks against measurements follow, for r²SCAN+rVV10. The tetragonal phase's energy over the monoclinic's at 0 K, against the heats of that change in hot HfO2 and ZrO2: 28% too high on 2 values (mark 30%); the change is 98% off. This missed our marks. Whether the dopants with which one lab found a high remanent polarisation (Y, La, Sr, Ba, Nd, Sm and Er) favour polar over monoclinic HfO2, at 6.25%, more than those with a low one (Al, Ga, In, Mg, Co and Ni): 42 of 42 pairs go the right way. This met our marks. The order within either group wasn't tested. Which way HfO2's phases move with more Y, Sr, Ba, Mg or Ce, against experiment: 5 of 6 go the right way. This met our marks. The wrong one is Mg's."], "members": [{"member": "n = 0 (Zr32O64)", "r²SCAN+rVV10": -0.4, "r²SCAN": -0.4, "PBEsol": -0.4, "LDA": -0.3, "HSE06": -0.4}, {"member": "n = 1 (Zr31CaO63)", "r²SCAN+rVV10": 0.0, "r²SCAN": 0.0, "PBEsol": 0.0, "LDA": 0.0, "HSE06": 0.0}, {"member": "n = 2 (Zr30Ca2O62)", "note": "No value, as the polar phase relaxed to a structure nearer to the cubic phase."}], "agreement": {"margin": 2.0, "all methods": {"on_each_member's_sign": {"agree": 0, "disagree": 0, "too_close_to_tell": 2}, "on_each_pair's_order": {"agree": 0, "disagree": 0, "too_close_to_tell": 1}}, "r²SCAN against r²SCAN+rVV10": {"on_each_member's_sign": {"agree": 0, "disagree": 0, "too_close_to_tell": 2}, "on_each_pair's_order": {"agree": 0, "disagree": 0, "too_close_to_tell": 1}, "mean_difference": 0.0, "mean_absolute_difference_as_percent_of_the_mean_size": null, "mean_absolute_difference_in_changes_between_members_as_percent_of_their_mean_size": null}, "PBEsol against r²SCAN+rVV10": {"on_each_member's_sign": {"agree": 0, "disagree": 0, "too_close_to_tell": 2}, "on_each_pair's_order": {"agree": 0, "disagree": 0, "too_close_to_tell": 1}, "mean_difference": 0.0, "mean_absolute_difference_as_percent_of_the_mean_size": null, "mean_absolute_difference_in_changes_between_members_as_percent_of_their_mean_size": null}, "LDA against r²SCAN+rVV10": {"on_each_member's_sign": {"agree": 0, "disagree": 0, "too_close_to_tell": 2}, "on_each_pair's_order": {"agree": 0, "disagree": 0, "too_close_to_tell": 1}, "mean_difference": 0.05, "mean_absolute_difference_as_percent_of_the_mean_size": null, "mean_absolute_difference_in_changes_between_members_as_percent_of_their_mean_size": null}, "HSE06 against r²SCAN+rVV10": {"on_each_member's_sign": {"agree": 0, "disagree": 0, "too_close_to_tell": 2}, "on_each_pair's_order": {"agree": 0, "disagree": 0, "too_close_to_tell": 1}, "mean_difference": 0.0, "mean_absolute_difference_as_percent_of_the_mean_size": null, "mean_absolute_difference_in_changes_between_members_as_percent_of_their_mean_size": null}}}, {"quantity": "the polar phase's gap, in eV", "methods_and_checks": ["DFT, from structures that the learned potential PET-MAD proposed. Each semilocal functional has its own relaxations, and any other method is a single point on those of r²SCAN+rVV10. A film is a bulk cell, strained from its own composition's stress-free polar phase. The gap counts a defect's level. The nearest checks against measurements follow. The HSE06 gap, against a film of Hf0.5Zr0.5O2: 6% too high on 1 value (mark 10%). This met our marks."], "members": [{"member": "n = 0 (Zr32O64)", "r²SCAN+rVV10": 4.45, "r²SCAN": 4.44, "PBEsol": 3.9, "LDA": 3.94, "HSE06": 5.57}, {"member": "n = 1 (Zr31CaO63)", "r²SCAN+rVV10": 3.93, "r²SCAN": 3.99, "PBEsol": 3.54, "LDA": 3.51, "HSE06": 5.08}, {"member": "n = 2 (Zr30Ca2O62)", "note": "No value, as the polar phase relaxed to a structure nearer to the cubic phase."}], "agreement": {"margin": 0.03, "all methods": {"on_each_member's_sign": {"agree": 2, "disagree": 0}, "on_each_pair's_order": {"agree": 1, "disagree": 0}}, "r²SCAN against r²SCAN+rVV10": {"on_each_member's_sign": {"agree": 2, "disagree": 0}, "on_each_pair's_order": {"agree": 1, "disagree": 0}, "mean_difference": 0.025, "mean_absolute_difference_as_percent_of_the_mean_size": 0.8, "mean_absolute_difference_in_changes_between_members_as_percent_of_their_mean_size": 13.5}, "PBEsol against r²SCAN+rVV10": {"on_each_member's_sign": {"agree": 2, "disagree": 0}, "on_each_pair's_order": {"agree": 1, "disagree": 0}, "mean_difference": -0.47, "mean_absolute_difference_as_percent_of_the_mean_size": 11.2, "mean_absolute_difference_in_changes_between_members_as_percent_of_their_mean_size": 30.8}, "LDA against r²SCAN+rVV10": {"on_each_member's_sign": {"agree": 2, "disagree": 0}, "on_each_pair's_order": {"agree": 1, "disagree": 0}, "mean_difference": -0.465, "mean_absolute_difference_as_percent_of_the_mean_size": 11.1, "mean_absolute_difference_in_changes_between_members_as_percent_of_their_mean_size": 17.3}, "HSE06 against r²SCAN+rVV10": {"on_each_member's_sign": {"agree": 2, "disagree": 0}, "on_each_pair's_order": {"agree": 1, "disagree": 0}, "mean_difference": 1.14, "mean_absolute_difference_as_percent_of_the_mean_size": 27.1, "mean_absolute_difference_in_changes_between_members_as_percent_of_their_mean_size": 5.8}}}, {"quantity": "the barrier to uniform reversal by the tetragonal structure, in meV per formula unit", "methods_and_checks": ["DFT, from structures that the learned potential PET-MAD proposed. Each semilocal functional has its own relaxations, and any other method is a single point on those of r²SCAN+rVV10. A film is a bulk cell, strained from its own composition's stress-free polar phase. A barrier is its top over the starting state, so it leaves out the larger climb from any lower structure on the way. Barriers have no measured values. The nearest checks against measurements follow, for r²SCAN+rVV10. The steepest slope of a uniform reversal's energy against its polarisation, on the route where it's least, against the coercive fields along c of (111) HfO2 films with Ce, Y or Zr: 7.7 times as large on 5 values (mark 50%). This missed our marks. Films switch by nuclei and moving walls."], "members": [{"member": "n = 0 (Zr32O64)", "r²SCAN+rVV10": 34.4, "r²SCAN": 31.0, "PBEsol": 33.0, "LDA": 32.2, "HSE06": 29.2}, {"member": "n = 1 (Zr31CaO63)", "r²SCAN+rVV10": 31.2, "r²SCAN": 31.0, "PBEsol": 29.9, "LDA": 26.9, "HSE06": 27.0}, {"member": "n = 2 (Zr30Ca2O62)", "note": "No value, as the polar phase relaxed to a structure nearer to the cubic phase."}], "agreement": {"margin": 2.0, "all methods": {"on_each_member's_sign": {"agree": 2, "disagree": 0}, "on_each_pair's_order": {"agree": 0, "disagree": 0, "too_close_to_tell": 1}}, "r²SCAN against r²SCAN+rVV10": {"on_each_member's_sign": {"agree": 2, "disagree": 0}, "on_each_pair's_order": {"agree": 0, "disagree": 0, "too_close_to_tell": 1}, "mean_difference": -1.8, "mean_absolute_difference_as_percent_of_the_mean_size": 5.5, "mean_absolute_difference_in_changes_between_members_as_percent_of_their_mean_size": 100.0}, "PBEsol against r²SCAN+rVV10": {"on_each_member's_sign": {"agree": 2, "disagree": 0}, "on_each_pair's_order": {"agree": 1, "disagree": 0}, "mean_difference": -1.35, "mean_absolute_difference_as_percent_of_the_mean_size": 4.1, "mean_absolute_difference_in_changes_between_members_as_percent_of_their_mean_size": 3.1}, "LDA against r²SCAN+rVV10": {"on_each_member's_sign": {"agree": 2, "disagree": 0}, "on_each_pair's_order": {"agree": 1, "disagree": 0}, "mean_difference": -3.25, "mean_absolute_difference_as_percent_of_the_mean_size": 9.9, "mean_absolute_difference_in_changes_between_members_as_percent_of_their_mean_size": 65.6}, "HSE06 against r²SCAN+rVV10": {"on_each_member's_sign": {"agree": 2, "disagree": 0}, "on_each_pair's_order": {"agree": 1, "disagree": 0}, "mean_difference": -4.7, "mean_absolute_difference_as_percent_of_the_mean_size": 14.3, "mean_absolute_difference_in_changes_between_members_as_percent_of_their_mean_size": 31.3}}}, {"quantity": "the barrier to uniform reversal across the cation planes, in meV per formula unit", "methods_and_checks": ["DFT, from structures that the learned potential PET-MAD proposed. Each semilocal functional has its own relaxations, and any other method is a single point on those of r²SCAN+rVV10. A film is a bulk cell, strained from its own composition's stress-free polar phase. A barrier is its top over the starting state, so it leaves out the larger climb from any lower structure on the way. Barriers have no measured values. The nearest checks against measurements follow, for r²SCAN+rVV10. The steepest slope of a uniform reversal's energy against its polarisation, on the route where it's least, against the coercive fields along c of (111) HfO2 films with Ce, Y or Zr: 7.7 times as large on 5 values (mark 50%). This missed our marks. Films switch by nuclei and moving walls."], "members": [{"member": "n = 0 (Zr32O64)", "r²SCAN+rVV10": 112.6, "r²SCAN": 126.2, "PBEsol": 119.5, "LDA": 115.5, "HSE06": 147.1}, {"member": "n = 1 (Zr31CaO63)", "r²SCAN+rVV10": 118.5, "r²SCAN": 130.2, "PBEsol": 123.8, "LDA": 119.8, "HSE06": 150.5}, {"member": "n = 2 (Zr30Ca2O62)", "note": "No value, as the polar phase relaxed to a structure nearer to the cubic phase."}], "agreement": {"margin": 2.0, "all methods": {"on_each_member's_sign": {"agree": 2, "disagree": 0}, "on_each_pair's_order": {"agree": 1, "disagree": 0}}, "r²SCAN against r²SCAN+rVV10": {"on_each_member's_sign": {"agree": 2, "disagree": 0}, "on_each_pair's_order": {"agree": 1, "disagree": 0}, "mean_difference": 12.6, "mean_absolute_difference_as_percent_of_the_mean_size": 10.9, "mean_absolute_difference_in_changes_between_members_as_percent_of_their_mean_size": 32.2}, "PBEsol against r²SCAN+rVV10": {"on_each_member's_sign": {"agree": 2, "disagree": 0}, "on_each_pair's_order": {"agree": 1, "disagree": 0}, "mean_difference": 6.1, "mean_absolute_difference_as_percent_of_the_mean_size": 5.3, "mean_absolute_difference_in_changes_between_members_as_percent_of_their_mean_size": 27.1}, "LDA against r²SCAN+rVV10": {"on_each_member's_sign": {"agree": 2, "disagree": 0}, "on_each_pair's_order": {"agree": 1, "disagree": 0}, "mean_difference": 2.1, "mean_absolute_difference_as_percent_of_the_mean_size": 1.8, "mean_absolute_difference_in_changes_between_members_as_percent_of_their_mean_size": 27.1}, "HSE06 against r²SCAN+rVV10": {"on_each_member's_sign": {"agree": 2, "disagree": 0}, "on_each_pair's_order": {"agree": 1, "disagree": 0}, "mean_difference": 33.2, "mean_absolute_difference_as_percent_of_the_mean_size": 28.8, "mean_absolute_difference_in_changes_between_members_as_percent_of_their_mean_size": 42.4}}}, {"quantity": "the barrier on the lowest free path found, in meV per formula unit", "methods_and_checks": ["DFT, from structures that the learned potential PET-MAD proposed. Each semilocal functional has its own relaxations, and any other method is a single point on those of r²SCAN+rVV10. A film is a bulk cell, strained from its own composition's stress-free polar phase. A barrier is its top over the starting state, so it leaves out the larger climb from any lower structure on the way. On a free path the rows of atoms needn't reverse in step, so its barrier depends on the cell's size. The main method is r²SCAN+rVV10. The other methods have only the saddle that is highest in the main one. Barriers have no measured values. The nearest checks against measurements follow, for r²SCAN+rVV10. The steepest slope of a uniform reversal's energy against its polarisation, on the route where it's least, against the coercive fields along c of (111) HfO2 films with Ce, Y or Zr: 7.7 times as large on 5 values (mark 50%). This missed our marks. Films switch by nuclei and moving walls."], "members": [{"member": "n = 0 (Zr32O64)", "r²SCAN+rVV10": 24.1, "r²SCAN": 25.2, "PBEsol": 22.7, "LDA": 24.8, "HSE06": 28.8}, {"member": "n = 1 (Zr31CaO63)", "r²SCAN+rVV10": 24.5, "r²SCAN": 23.1, "PBEsol": 22.8, "LDA": 20.2, "HSE06": 21.5}, {"member": "n = 2 (Zr30Ca2O62)", "note": "No value, as the polar phase relaxed to a structure nearer to the cubic phase."}], "agreement": {"margin": 2.0, "all methods": {"on_each_member's_sign": {"agree": 2, "disagree": 0}, "on_each_pair's_order": {"agree": 0, "disagree": 0, "too_close_to_tell": 1}}, "r²SCAN against r²SCAN+rVV10": {"on_each_member's_sign": {"agree": 2, "disagree": 0}, "on_each_pair's_order": {"agree": 0, "disagree": 0, "too_close_to_tell": 1}, "mean_difference": -0.15, "mean_absolute_difference_as_percent_of_the_mean_size": 5.1, "mean_absolute_difference_in_changes_between_members_as_percent_of_their_mean_size": null}, "PBEsol against r²SCAN+rVV10": {"on_each_member's_sign": {"agree": 2, "disagree": 0}, "on_each_pair's_order": {"agree": 0, "disagree": 0, "too_close_to_tell": 1}, "mean_difference": -1.55, "mean_absolute_difference_as_percent_of_the_mean_size": 6.4, "mean_absolute_difference_in_changes_between_members_as_percent_of_their_mean_size": null}, "LDA against r²SCAN+rVV10": {"on_each_member's_sign": {"agree": 2, "disagree": 0}, "on_each_pair's_order": {"agree": 0, "disagree": 0, "too_close_to_tell": 1}, "mean_difference": -1.8, "mean_absolute_difference_as_percent_of_the_mean_size": 10.3, "mean_absolute_difference_in_changes_between_members_as_percent_of_their_mean_size": null}, "HSE06 against r²SCAN+rVV10": {"on_each_member's_sign": {"agree": 2, "disagree": 0}, "on_each_pair's_order": {"agree": 0, "disagree": 0, "too_close_to_tell": 1}, "mean_difference": 0.85, "mean_absolute_difference_as_percent_of_the_mean_size": 15.8, "mean_absolute_difference_in_changes_between_members_as_percent_of_their_mean_size": null}}}, {"quantity": "the polarisation that reverses by the tetragonal structure, in μC/cm²", "methods_and_checks": ["DFT, from structures that the learned potential PET-MAD proposed. Each semilocal functional has its own relaxations, and any other method is a single point on those of r²SCAN+rVV10. A film is a bulk cell, strained from its own composition's stress-free polar phase. The nearest checks against measurements follow, for r²SCAN+rVV10. The polarisation by the tetragonal route, against spontaneous ones inferred from Y-doped HfO2 films: 12% off on 3 values (mark 20%). This met our marks. That polarisation, against √3 times the remanent one of (111) HfO2 films with Ce, Y or Zr: 2.1 times as large on 5 values (mark 20%); the changes are 46% off; 2 of 2 go the right way. This missed our marks. A remanent value counts only the part of a film that is polar and switches."], "members": [{"member": "n = 0 (Zr32O64)", "r²SCAN+rVV10": 58.1, "r²SCAN": 56.1, "PBEsol": 58.6, "LDA": 60.5}, {"member": "n = 1 (Zr31CaO63)", "r²SCAN+rVV10": 51.7, "r²SCAN": 49.8, "PBEsol": 52.2, "LDA": 53.1}, {"member": "n = 2 (Zr30Ca2O62)", "note": "No value, as the polar phase relaxed to a structure nearer to the cubic phase."}], "agreement": {"margin": 0.3, "all methods": {"on_each_member's_sign": {"agree": 2, "disagree": 0}, "on_each_pair's_order": {"agree": 1, "disagree": 0}}, "r²SCAN against r²SCAN+rVV10": {"on_each_member's_sign": {"agree": 2, "disagree": 0}, "on_each_pair's_order": {"agree": 1, "disagree": 0}, "mean_difference": -1.95, "mean_absolute_difference_as_percent_of_the_mean_size": 3.6, "mean_absolute_difference_in_changes_between_members_as_percent_of_their_mean_size": 1.6}, "PBEsol against r²SCAN+rVV10": {"on_each_member's_sign": {"agree": 2, "disagree": 0}, "on_each_pair's_order": {"agree": 1, "disagree": 0}, "mean_difference": 0.5, "mean_absolute_difference_as_percent_of_the_mean_size": 0.9, "mean_absolute_difference_in_changes_between_members_as_percent_of_their_mean_size": 0.0}, "LDA against r²SCAN+rVV10": {"on_each_member's_sign": {"agree": 2, "disagree": 0}, "on_each_pair's_order": {"agree": 1, "disagree": 0}, "mean_difference": 1.9, "mean_absolute_difference_as_percent_of_the_mean_size": 3.5, "mean_absolute_difference_in_changes_between_members_as_percent_of_their_mean_size": 15.6}}}, {"quantity": "the polarisation that reverses across the cation planes, in μC/cm²", "methods_and_checks": ["DFT, from structures that the learned potential PET-MAD proposed. Each semilocal functional has its own relaxations, and any other method is a single point on those of r²SCAN+rVV10. A film is a bulk cell, strained from its own composition's stress-free polar phase. The nearest checks against measurements follow, for r²SCAN+rVV10. The polarisation by the tetragonal route, against spontaneous ones inferred from Y-doped HfO2 films: 12% off on 3 values (mark 20%). This met our marks. That polarisation, against √3 times the remanent one of (111) HfO2 films with Ce, Y or Zr: 2.1 times as large on 5 values (mark 20%); the changes are 46% off; 2 of 2 go the right way. This missed our marks. A remanent value counts only the part of a film that is polar and switches."], "members": [{"member": "n = 0 (Zr32O64)", "r²SCAN+rVV10": 64.1, "r²SCAN": 65.4, "PBEsol": 64.1, "LDA": 64.1}, {"member": "n = 1 (Zr31CaO63)", "r²SCAN+rVV10": 63.7, "r²SCAN": 65.1, "PBEsol": 63.9, "LDA": 64.2}, {"member": "n = 2 (Zr30Ca2O62)", "note": "No value, as the polar phase relaxed to a structure nearer to the cubic phase."}], "agreement": {"margin": 0.3, "all methods": {"on_each_member's_sign": {"agree": 2, "disagree": 0}, "on_each_pair's_order": {"agree": 0, "disagree": 0, "too_close_to_tell": 1}}, "r²SCAN against r²SCAN+rVV10": {"on_each_member's_sign": {"agree": 2, "disagree": 0}, "on_each_pair's_order": {"agree": 0, "disagree": 0, "too_close_to_tell": 1}, "mean_difference": 1.35, "mean_absolute_difference_as_percent_of_the_mean_size": 2.1, "mean_absolute_difference_in_changes_between_members_as_percent_of_their_mean_size": 25.0}, "PBEsol against r²SCAN+rVV10": {"on_each_member's_sign": {"agree": 2, "disagree": 0}, "on_each_pair's_order": {"agree": 0, "disagree": 0, "too_close_to_tell": 1}, "mean_difference": 0.1, "mean_absolute_difference_as_percent_of_the_mean_size": 0.2, "mean_absolute_difference_in_changes_between_members_as_percent_of_their_mean_size": 50.0}, "LDA against r²SCAN+rVV10": {"on_each_member's_sign": {"agree": 2, "disagree": 0}, "on_each_pair's_order": {"agree": 0, "disagree": 0, "too_close_to_tell": 1}, "mean_difference": 0.25, "mean_absolute_difference_as_percent_of_the_mean_size": 0.4, "mean_absolute_difference_in_changes_between_members_as_percent_of_their_mean_size": 125.0}}}]}